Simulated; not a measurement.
{"material": "amorphous SiO₂/largely crystalline HfO₂ with an oxide layer of 50% W and 50% Zr", "family": "dipole layers between amorphous silica and largely crystalline hafnia", "design": {"dopant": "W", "codopant": "Zr", "share": 50}, "added_cations_1e14_per_cm2": {"W": 3.63, "Zr": 3.63}, "method": "Learned potentials made this structure. NEP89 quenched the two films, and PET-MAD relaxed them, and then, with every mass set to 25 u, melted the middle of the stack at 5000 K, held it at 3200 K for 4.5 ps, cooled it to 1400 K in 9 ps and then to 100 K, and relaxed it. r²SCAN at 500 eV (PAW, Γ point, dipole correction) then relaxed it for up to 12 steps, towards 0.12 eV/Å. Atoms tagged 0 stayed where the potentials put them, and those tagged 2 moved as one body. The undoped stacks' and crystalline oxides' values were calculated beforehand in the DFT code, with the same PAW files. A threshold shift is the vacuum step of a blank, which is the same stack with a layer of HfO₂, less this stack's.", "check_against_measurements": "This method missed its check: for six elements, differences between mean shifts were 0.32 V off, where 0.25 was allowed and predicting no change gives 0.44. That supports a large change's direction, and not its size. The other quantities are unchecked. No measured shift was compared for W. No measured shift was compared for Zr.", "limits": "There is no silicon channel, gate metal or fixed charge, and the layer was put at the interface by hand. The potentials have no explicit long-range electrostatics. PET-MAD's energies favour large dipoles more than r²SCAN's do, so it probably exaggerates differences between layers. The slab's free faces can set its gap. The melt's height is fixed by an assumed volume for each oxide, which the added thickness mostly repeats.", "note": "This is one small glass. Its step scatters from glass to glass by 0.6 to 1.2 V, depending on the layer, so only the mean of many is a prediction. A state's shares are as the DFT code divides it among the atoms, and another division would give other shares.", "zero_of_the_shifts": "The blank only adds HfO₂ to HfO₂, which should shift nothing, yet its vacuum step lies 0.26 ± 0.05 V from that of the stack with no layer, for an unknown cause. So the zero of these shifts is unsure by about that much, and those from the blank were mostly more negative than the measured ones. This layer's mean shift is negative from the blank and positive from the stack with no layer, so the calculation doesn't show which way it moves a threshold.", "threshold_shift_of_all_cells_V": {"mean": -0.053, "standard_error": 0.065, "cells": 128, "mean_from_the_stack_with_no_layer": 0.211}, "r2SCAN": {"vacuum_step_hafnia_less_silica_eV": -0.603, "slab_gap_eV": 3.239, "highest_filled_state_shares": {"O": 0.94, "Si": 0.0, "Hf": 0.06, "Zr": 0.0, "W": 0.0}, "lowest_empty_state_shares": {"O": 0.37, "Si": 0.0, "Hf": 0.04, "Zr": 0.11, "W": 0.48}, "threshold_shift_V": -0.363, "largest_force_left_eV_per_angstrom": 0.073, "dopants": {"W": {"effective_coordination_number": 4.36, "oxygen_bond_angstrom": 1.825, "share_of_its_oxygens_on_Si": 0.0, "share_of_its_oxygens_on_Hf": 0.56}, "Zr": {"effective_coordination_number": 5.38, "oxygen_bond_angstrom": 2.09, "share_of_its_oxygens_on_Si": 0.21, "share_of_its_oxygens_on_Hf": 0.32}}, "Si_O_Si_bridges": 46, "oxygens_on_one_Si": 4, "O_O_bonds": 0}, "HSE06_on_that_structure": {"vacuum_step_hafnia_less_silica_eV": -0.67, "slab_gap_eV": 4.302}, "structure_from_the_learned_potentials": {"cell_angstrom": [10.5, 10.5, 30.0], "elements": "O Si Si Si O O O Si O O O O O O O Si O O Si Si O O Si O O Si O O Si O Si O Si O Si O O O Si O O O O O Si Si O O O Si O O O O Si O O Si O O O O O Si O Si O Si Si Si O O O O Hf O O O Hf Hf O Hf O Hf Hf O O Hf O O O O Hf O O O O Hf Hf O O O Hf O O Hf O O O O Hf O Hf Hf O O Hf Hf Hf O O O O O O O O O Hf O O Hf Hf Hf Hf O O O O Hf O O O O Zr O Zr O O O O Zr O O O W O Zr W W O O O O O W O O O O O O", "tags": "0001010110010101001110110111000101111000000100001001010101111010110001011212121111122222121211121222222211212221121212112122121111212212112221111111111111111111111111111111", "positions_angstrom": [[7.743, 0.365, 5.635], [9.655, 6.299, 8.254], [7.18, 1.645, 6.51], [8.376, 6.768, 11.09], [1.966, 5.513, 5.837], [2.779, 3.886, 9.794], [10.245, 7.582, 7.469], [2.317, 9.357, 10.411], [1.776, 0.293, 10.929], [6.762, 8.245, 5.44], [7.498, 1.3, 8.088], [9.746, 0.005, 10.287], [8.402, 5.485, 7.603], [4.54, 9.758, 13.792], [0.429, 5.288, 8.175], [0.113, 0.095, 14.274], [3.124, 0.401, 6.861], [3.268, 7.054, 7.599], [1.076, 8.214, 12.742], [2.85, 4.348, 11.316], [6.84, 6.208, 11.206], [9.973, 4.476, 5.884], [5.217, 6.262, 11.291], [4.837, 7.362, 12.422], [5.882, 6.712, 7.428], [0.284, 5.459, 12.463], [8.532, 8.31, 11.583], [7.203, 10.038, 10.18], [1.796, 0.036, 7.731], [5.55, 1.588, 6.311], [4.544, 6.226, 8.186], [1.341, 8.231, 11.121], [3.195, 3.532, 8.278], [9.035, 6.792, 9.627], [0.943, 2.66, 12.567], [0.736, 1.423, 13.568], [0.253, 4.002, 13.174], [1.057, 1.199, 8.626], [6.973, 10.341, 8.637], [4.412, 6.795, 5.301], [4.245, 4.676, 7.804], [9.366, 8.758, 5.449], [4.045, 2.17, 8.386], [4.359, 4.888, 11.764], [7.913, 9.271, 6.03], [8.308, 4.665, 6.206], [7.144, 5.593, 5.402], [2.264, 9.379, 8.777], [2.553, 3.082, 12.344], [2.872, 6.86, 6.022], [5.365, 10.351, 8.279], [4.659, 6.514, 9.784], [7.734, 9.245, 7.678], [3.764, 9.23, 11.131], [6.051, 6.814, 5.816], [0.316, 2.355, 11.076], [7.751, 3.126, 6.18], [8.492, 9.903, 11.174], [4.761, 10.224, 16.67], [2.536, 8.506, 13.428], [0.548, 6.808, 13.326], [1.903, 3.441, 7.266], [9.3, 5.689, 11.871], [0.908, 4.65, 6.743], [1.612, 5.387, 11.492], [4.016, 8.742, 12.673], [0.64, 10.018, 6.76], [0.274, 8.526, 6.269], [4.538, 0.976, 7.429], [0.527, 1.007, 10.179], [1.712, 7.989, 5.631], [8.275, 0.292, 12.481], [0.976, 3.132, 16.17], [2.234, 5.837, 22.878], [10.03, 2.312, 20.542], [10.208, 2.342, 22.671], [8.734, 7.564, 20.747], [2.235, 9.337, 22.88], [4.845, 2.39, 20.644], [4.634, 5.954, 20.616], [3.651, 0.756, 20.316], [9.95, 5.93, 20.569], [0.535, 7.993, 18.3], [3.701, 9.336, 24.278], [6.365, 0.593, 23.176], [7.481, 2.344, 22.879], [4.953, 5.842, 22.694], [6.365, 7.591, 23.176], [3.229, 3.446, 17.879], [4.996, 0.59, 24.651], [8.443, 2.736, 14.528], [7.811, 4.093, 24.695], [10.09, 9.263, 20.482], [8.606, 2.3, 19.08], [0.883, 4.165, 21.062], [7.478, 9.342, 22.881], [9.26, 0.296, 15.126], [3.701, 2.336, 24.278], [8.958, 2.341, 24.259], [10.25, 7.591, 24.626], [7.81, 0.594, 24.694], [10.206, 5.84, 22.671], [3.7, 5.836, 24.276], [4.953, 9.342, 22.695], [0.736, 7.586, 21.027], [2.057, 0.553, 19.05], [2.553, 7.586, 24.694], [8.89, 0.516, 20.845], [2.553, 4.086, 24.694], [4.996, 7.588, 24.651], [1.121, 0.586, 23.159], [3.639, 7.61, 20.939], [9.94, 6.28, 17.117], [1.121, 4.086, 23.156], [5.979, 9.458, 19.023], [2.552, 0.586, 24.699], [7.33, 4.061, 19.293], [8.958, 5.84, 24.258], [1.991, 4.244, 19.309], [3.62, 4.102, 20.532], [10.251, 4.088, 24.627], [6.096, 7.693, 20.996], [10.248, 0.591, 24.626], [4.996, 4.09, 24.652], [8.584, 9.235, 18.936], [4.954, 2.343, 22.695], [2.593, 0.975, 17.122], [6.125, 2.322, 15.381], [4.556, 9.298, 20.562], [0.422, 5.376, 18.819], [2.236, 2.335, 22.88], [7.254, 7.58, 19.316], [1.12, 7.587, 23.156], [8.957, 9.34, 24.259], [7.43, 0.631, 19.47], [7.48, 5.842, 22.879], [1.113, 2.426, 19.203], [6.14, 4.045, 21.057], [7.811, 7.591, 24.693], [6.365, 4.092, 23.177], [10.206, 9.341, 22.671], [3.092, 6.201, 18.828], [0.939, 0.469, 20.983], [0.214, 10.422, 18.62], [7.298, 1.033, 14.049], [6.062, 5.827, 19.209], [3.174, 10.099, 15.356], [1.423, 6.362, 16.64], [9.32, 8.017, 16.392], [6.841, 9.686, 15.056], [6.1, 0.603, 21.075], [9.666, 9.797, 17.023], [2.855, 9.104, 18.966], [7.175, 3.935, 17.216], [0.092, 9.421, 13.151], [6.38, 9.527, 16.766], [6.597, 7.812, 17.174], [4.865, 3.028, 14.023], [2.257, 7.513, 17.845], [7.545, 3.994, 15.466], [8.552, 6.022, 18.672], [8.902, 5.212, 15.699], [3.119, 8.298, 16.477], [5.904, 1.843, 12.866], [6.27, 4.684, 14.401], [2.65, 2.795, 16.278], [3.447, 4.053, 15.225], [3.418, 1.601, 14.839], [1.073, 10.055, 15.489], [7.661, 0.266, 17.302], [6.097, 2.31, 19.127], [8.851, 4.175, 20.668]]}, "structure_after_r2SCAN": {"cell_angstrom": [10.5, 10.5, 30.0], "elements": "O Si Si Si O O O Si O O O O O O O Si O O Si Si O O Si O O Si O O Si O Si O Si O Si O O O Si O O O O O Si Si O O O Si O O O O Si O O Si O O O O O Si O Si O Si Si Si O O O O Hf O O O Hf Hf O Hf O Hf Hf O O Hf O O O O Hf O O O O Hf Hf O O O Hf O O Hf O O O O Hf O Hf Hf O O Hf Hf Hf O O O O O O O O O Hf O O Hf Hf Hf Hf O O O O Hf O O O O Zr O Zr O O O O Zr O O O W O Zr W W O O O O O W O O O O O O", "tags": "0001010110010101001110110111000101111000000100001001010101111010110001011212121111122222121211121222222211212221121212112122121111212212112221111111111111111111111111111111", "positions_angstrom": [[7.743, 0.365, 5.635], [9.655, 6.299, 8.254], [7.18, 1.645, 6.51], [8.446, 6.781, 11.1], [1.966, 5.513, 5.837], [2.809, 3.928, 9.78], [10.245, 7.582, 7.469], [2.371, 9.355, 10.398], [1.826, 0.288, 10.92], [6.762, 8.245, 5.44], [7.498, 1.3, 8.088], [9.811, -0.055, 10.213], [8.402, 5.485, 7.603], [4.681, 9.87, 13.632], [0.429, 5.288, 8.175], [0.313, 0.13, 14.196], [3.124, 0.401, 6.861], [3.268, 7.054, 7.599], [1.22, 8.218, 12.732], [2.933, 4.388, 11.295], [6.924, 6.179, 11.165], [9.973, 4.476, 5.884], [5.309, 6.27, 11.264], [4.964, 7.398, 12.368], [5.882, 6.712, 7.428], [0.398, 5.5, 12.463], [8.565, 8.324, 11.579], [7.238, 10.044, 10.173], [1.796, 0.036, 7.731], [5.55, 1.588, 6.311], [4.544, 6.226, 8.186], [1.428, 8.211, 11.105], [3.195, 3.532, 8.278], [9.079, 6.803, 9.63], [1.042, 2.687, 12.498], [0.941, 1.448, 13.501], [0.368, 4.026, 13.116], [1.057, 1.199, 8.626], [6.973, 10.341, 8.637], [4.412, 6.795, 5.301], [4.245, 4.676, 7.804], [9.366, 8.758, 5.449], [4.045, 2.17, 8.386], [4.462, 4.89, 11.747], [7.913, 9.271, 6.03], [8.308, 4.665, 6.206], [7.144, 5.593, 5.402], [2.264, 9.379, 8.777], [2.634, 3.098, 12.255], [2.872, 6.86, 6.022], [5.365, 10.351, 8.279], [4.695, 6.509, 9.776], [7.734, 9.245, 7.678], [3.847, 9.237, 11.046], [6.051, 6.814, 5.816], [0.342, 2.34, 11.053], [7.751, 3.126, 6.18], [8.558, 9.902, 11.13], [4.987, 10.44, 16.523], [2.694, 8.517, 13.359], [0.68, 6.829, 13.346], [1.903, 3.441, 7.266], [9.41, 5.744, 11.882], [0.908, 4.65, 6.743], [1.73, 5.453, 11.492], [4.144, 8.783, 12.59], [0.64, 10.018, 6.76], [0.274, 8.526, 6.269], [4.538, 0.976, 7.429], [0.561, 0.984, 10.178], [1.712, 7.989, 5.631], [8.457, 0.345, 12.401], [1.266, 3.419, 15.954], [2.552, 6.068, 22.626], [10.332, 2.534, 20.291], [10.525, 2.572, 22.42], [9.035, 7.766, 20.507], [2.553, 9.568, 22.629], [5.15, 2.613, 20.396], [4.933, 6.181, 20.374], [3.956, 0.972, 20.046], [10.276, 6.154, 20.318], [0.763, 8.209, 17.964], [4.018, 9.567, 24.026], [6.683, 0.824, 22.925], [7.798, 2.575, 22.627], [5.27, 6.073, 22.442], [6.683, 7.822, 22.925], [3.544, 3.638, 17.646], [5.313, 0.821, 24.399], [8.728, 2.854, 14.376], [8.129, 4.324, 24.443], [10.378, 9.481, 20.265], [8.918, 2.515, 18.824], [1.207, 4.404, 20.808], [7.795, 9.573, 22.63], [9.47, 0.383, 15.029], [4.018, 2.566, 24.027], [9.275, 2.572, 24.007], [10.567, 7.822, 24.374], [8.127, 0.825, 24.442], [10.524, 6.071, 22.42], [4.017, 6.067, 24.024], [5.27, 9.572, 22.443], [1.049, 7.821, 20.758], [2.325, 0.765, 18.831], [2.87, 7.816, 24.443], [9.185, 0.743, 20.601], [2.87, 4.317, 24.442], [5.314, 7.818, 24.4], [1.438, 0.817, 22.908], [3.942, 7.843, 20.681], [10.235, 6.458, 16.853], [1.438, 4.317, 22.905], [6.27, 9.665, 18.802], [2.87, 0.817, 24.448], [7.648, 4.276, 19.059], [9.275, 6.071, 24.007], [2.306, 4.464, 19.073], [3.936, 4.323, 20.287], [10.569, 4.319, 24.375], [6.394, 7.912, 20.751], [10.566, 0.822, 24.375], [5.314, 4.321, 24.401], [8.86, 9.434, 18.722], [5.271, 2.574, 22.444], [2.802, 1.198, 16.877], [6.367, 2.514, 15.208], [4.861, 9.526, 20.337], [0.765, 5.625, 18.573], [2.553, 2.566, 22.629], [7.55, 7.77, 19.079], [1.438, 7.818, 22.905], [9.274, 9.571, 24.007], [7.723, 0.862, 19.227], [7.797, 6.072, 22.628], [1.413, 2.651, 18.961], [6.461, 4.252, 20.808], [8.128, 7.822, 24.442], [6.683, 4.323, 22.926], [10.523, 9.572, 22.42], [3.397, 6.408, 18.587], [1.251, 0.707, 20.747], [0.494, 10.612, 18.444], [7.54, 1.187, 13.949], [6.37, 6.032, 18.98], [3.406, 10.306, 15.229], [1.716, 6.56, 16.374], [9.495, 8.139, 16.149], [7.017, 9.833, 14.857], [6.402, 0.837, 20.827], [9.931, 9.87, 16.885], [3.068, 9.299, 18.706], [7.454, 4.158, 16.978], [0.24, 9.433, 13.11], [6.599, 9.698, 16.58], [6.822, 7.984, 16.98], [5.145, 3.198, 13.812], [2.53, 7.706, 17.604], [7.833, 4.169, 15.236], [8.868, 6.213, 18.431], [9.197, 5.369, 15.421], [3.458, 8.438, 16.263], [6.183, 1.978, 12.699], [6.578, 4.837, 14.126], [2.929, 3.017, 16.052], [3.728, 4.254, 14.978], [3.693, 1.792, 14.64], [1.302, 10.117, 15.394], [7.888, 0.431, 17.082], [6.404, 2.531, 18.878], [9.176, 4.392, 20.419]]}, "run_times": ["melt and quench of 2 cells with the learned potential PET-MAD, 64 runs (172 atoms): 2,809 to 6,011 s each on 4 vCPUs (AMD EPYC, Intel Xeon).", "r²SCAN relaxation, 128 runs (172 atoms): 131 to 934 s each on 16 vCPUs (AMD EPYC, Intel Xeon).", "HSE06 single point, 4 runs (172 atoms): 763 to 1,164 s each on 16 vCPUs (Intel Xeon)."]}